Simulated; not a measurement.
{"formula": "Hf2Zr13", "space_group": "P-1", "property": "electric field gradients and quadrupole couplings", "method": {"name": "r²SCAN", "program": "dft", "known_error": "In our tests on 74 crystals, 83 quadrupole couplings of various elements lay typically 10% from the measured ones, and within 25% four times in five, though small ones can be far off."}, "notes": ["The gradients are for atoms at rest. Vzz is the tensor's principal value of largest size. A coupling is the size of eQVzz/h, for the isotope's tabulated quadrupole moment Q (Stone, IAEA, INDC(NDS)-0833, 2021). A site's number counts its element's sites in the structure's order.", "Spin–orbit coupling is left out, which can move the gradients at and beside Hf. In our tests it moved some heavy elements' by next to nothing, and Bi's in Bi₂Se₃ by over half."], "caution": "Some of these results are doubtful; see the notes after them.", "values": {"sites": {"Hf": {"Vzz_1e21_V_per_m2": -6.58, "asymmetry": 0.42, "Vzz_axis": "towards a neighbouring Zr", "isotope": "177Hf", "quadrupole_coupling_size_MHz": 536, "highest_NQR_line_MHz": 113}, "Zr1": {"Vzz_1e21_V_per_m2": -3.21, "asymmetry": 0.19, "isotope": "91Zr", "quadrupole_coupling_size_MHz": 13.7, "highest_NQR_line_MHz": 4.07}, "Zr2": {"Vzz_1e21_V_per_m2": 5.07, "asymmetry": 0.91, "isotope": "91Zr", "quadrupole_coupling_size_MHz": 21.6, "highest_NQR_line_MHz": 5.78}, "Zr3": {"Vzz_1e21_V_per_m2": -3.92, "asymmetry": 0.17, "isotope": "91Zr", "quadrupole_coupling_size_MHz": 16.7, "highest_NQR_line_MHz": 4.98}, "Zr4": {"Vzz_1e21_V_per_m2": 5.03, "asymmetry": 0.92, "isotope": "91Zr", "quadrupole_coupling_size_MHz": 21.4, "highest_NQR_line_MHz": 5.74}, "Zr5": {"Vzz_1e21_V_per_m2": -3.21, "asymmetry": 0.12, "isotope": "91Zr", "quadrupole_coupling_size_MHz": 13.7, "highest_NQR_line_MHz": 4.08}, "Zr6": {"Vzz_1e21_V_per_m2": 5.04, "asymmetry": 0.94, "isotope": "91Zr", "quadrupole_coupling_size_MHz": 21.4, "highest_NQR_line_MHz": 5.72}, "Zr7": {"Vzz_1e21_V_per_m2": -4.07, "asymmetry": 0.41, "isotope": "91Zr", "quadrupole_coupling_size_MHz": 17.3, "highest_NQR_line_MHz": 5.03}}}, "structure": {"cell": {"a": 6, "b": 7.794, "c": 8.113, "alpha": 68.72, "beta": 82.84, "gamma": 80.12}, "sites": [["Hf", "2i", 0.201, 0.7986, 0.4], ["Zr", "1a", 0, 0, 0], ["Zr", "2i", 0.0977, 0.4122, 0.6952], ["Zr", "2i", 0.133, 0.2013, 0.2668], ["Zr", "2i", 0.2351, 0.5892, 0.97], ["Zr", "2i", 0.3312, 0.0015, 0.6645], ["Zr", "2i", 0.4317, 0.4134, 0.3624], ["Zr", "2i", 0.4672, 0.2015, 0.9323]], "relaxed_in": "r²SCAN", "starting_structure": "a calculated one from the Alexandria database"}, "ground_state": {"method": "r²SCAN", "program": "dft", "energy_above_hull_meV_per_atom": 37, "magnetic_order": "none"}, "notes_on_the_results": {"notes": ["At Zr1, Zr2, Zr3, Zr4, Zr5, Zr6 and Zr7, a coarser mesh of k-points may change the gradient by up to a quarter, or by 0.04 × 10²¹ V/m² where it is small.", "Where the asymmetry is near 1, Vzz's sign and axis say little."]}, "run_times": {"this_property": ["r²SCAN single point with electric field gradients, 2 runs (15 atoms): 21 s (294 k-points) and 98 s (539 k-points) on 16 vCPUs."]}}